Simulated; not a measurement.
{"formula": "InPO4", "space_group": "Cmcm", "property": "point defect", "of": {"defect": "F on O's site", "site": ["O", "8f", 0, 0.2537, 0.0609]}, "method": {"name": "r²SCAN supercell at one k-point, searched from several starting structures in PBEsol, corrected for its size, and set against HSE06's band edges", "program": "VASP 6.6.1, with our DFT code for the band edges and the permittivity, and pydefect 0.10.1 for the correction", "known_error": "Twenty donors' levels were 0.15 eV from measured ones on average, but the seven deeper than 0.1 eV were 0.4 off and the worst 1.4; formation energies were 0.5 eV off for Schottky and Frenkel pairs, nearly all in halides, and a like calculation of neutral oxygen vacancies was 0.8 eV off."}, "notes": ["The remaining notes are on the crystal's structure and ground state.", "The gap in r²SCAN is typically 20 to 30% too narrow, by our tests."], "caution": "Some of these results are doubtful; see the notes after them.", "structure": {"cell": {"a": 5.334, "b": 8.029, "c": 6.813}, "sites": [["In", "4a", 0, 0, 0], ["P", "4c", 0, 0.3528, 0.25], ["O", "8f", 0, 0.2537, 0.0609], ["O", "8g", 0.239, 0.4666, 0.25]], "relaxed_in": "r²SCAN", "starting_structure": "a measured one from the Crystallography Open Database"}, "values": {"host_band_gap_eV": 4.46, "stable_charges": [1, 0], "further_charges_may_be_stable": true, "transition_levels": [{"charges": "+1/0", "above_valence_band_eV": 3.64, "below_conduction_band_eV": 0.82, "kind": "electron localised at the defect"}], "formation_energy_with_fermi_level_at_valence_band_top_eV": {"+1": -2.49, "0": 1.16, "-1": 5.82}, "formation_energy_with_fermi_level_in_mid_gap_eV": -0.26, "growth_for_these_energies": {"favours_the_defect": "most", "chemical_potentials_from_elements_at_0_K_eV": {"F": -3.49, "O": -3.19}, "in_equilibrium_with": ["solid InF₃ from the Materials Project", "solid InP from the Materials Project", "solid InP₃O₉ from the Materials Project"]}, "unpaired_electrons": {"+1": 0, "0": 1}, "capture_of_a_carrier": {"charge_before": 0, "captures": "hole", "zero_phonon_line_eV": 3.64, "relaxation_energy_eV": 1.52, "mean_phonon_energy_meV": 67, "huang_rhys_factor": 22.7, "classical_barrier_to_nonradiative_capture_eV": 0.74, "emission_peak_if_radiative_eV": 2.12, "emission_width_at_300_K_eV": 0.81}}, "ground_state": {"method": "r²SCAN", "program": "our DFT code", "energy_above_hull_meV_per_atom": 0, "magnetic_order": "none"}, "notes_on_the_results": {"notes": ["Charges from +1 to −1 were calculated, in a supercell of 96 atoms whose images lie 10.7 Å apart. There, at one mean-value k-point, away from Γ, VASP relaxed 13 defect structures with PBEsol, and then, with r²SCAN, the best at each charge that the defect held. A relaxation stops, often at its first step in the second functional, once it is predicted to gain under 4 meV more in the first or 8 meV in the second, and that gain is counted. One that runs out of steps may have up to 50 meV left. The size correction (after Kumagai and Oba) uses a static permittivity of 6.1 to 11.8 by axis. Of two sites it is on the one that is lowest at a charge of +1, by 0.43 eV in PBEsol. Its other charges were started only there, and on another site its levels may differ.", "Aligned by the mean electrostatic potential, HSE06's valence-band top lies 0.84 eV below r²SCAN's, and its conduction-band bottom 0.30 eV above r²SCAN's, whose gap is 3.32 eV with the supercell's settings. Unless it is said below, a deep level stays put while those edges move, so its depth changes by that edge's shift.", "At the level (+1/0) the electron is localised on a single In (one with 1 F and 5 O neighbours). Its energy is taken from the orbital that it fills, in the distorted cell with that orbital empty, since r²SCAN would spread it out, and moves with the conduction-band bottom from r²SCAN to HSE06. It isn't known whether the defect can turn negative, since no starting structure put a second electron into the first one's distortion.", "At a charge of +1, it has 1 P at 1.60 Å, where O had 1 P at 1.51 Å and 1 In at 2.08 Å (of which 1 In is now 2.34 Å away). At a charge of 0 the defect has the localised electron. 55% of its orbital is on one In, with 26% in all on four O nearby. The In's 5 bonds to O, of 2.04 to 2.18 Å, lengthen by between 0.07 and 0.19 Å, and its bond to F, of 2.34 Å, lengthens by 0.26 Å.", "At a charge of −1 it or the atoms near it can rearrange, but the best such structure that was found misses being stable by 0.20 eV where it comes nearest: it has 1 In at 2.09 Å, where O had 1 P at 1.51 Å and 1 In at 2.08 Å (of which 1 P is now 2.71 Å away), and lies 1.3 Å off the site.", "At a charge of 0 the defect can capture a hole from the valence-band top, which frees 3.64 eV. The atoms then move, by 3.0 amu^½ Å in mass-weighted distance, and give 1.52 eV to phonons, so the emission peaks at 2.12 eV. Of that relaxation, 0.39 eV is the correction for the cell's size, mostly for the ions' polarisation beyond it. The motion and its forces are only those within the cell. By the forces that set off that motion, the phonons' mean energy is 67 meV, and so the Huang–Rhys factor is 23. That makes the band 0.75 eV wide at half its height in the cold, and 0.81 eV at 300 K. The two states' parabolas cross 0.74 eV up, which is the classical barrier to capture without light. Any error in HSE06's gap passes into these energies. Stiff modes rule the phonons' mean energy, so the Huang–Rhys factor is a lower bound. The hole is taken from its band's edge, though by this method it first traps itself in this crystal, by 0.65 eV, which would lower the zero-phonon line by as much. In our tests in GaN, this method's emission peaks were 0.15 to 0.9 eV too low.", "F₂ and O₂ are taken as no richer than at 1000 K and 1 bar, and all else is at 0 K. With the Fermi level less than 2.49 eV above the valence-band top its energy is below zero, so it would form until it had pushed the Fermi level back.", "Only the nearest neighbours are listed, so longer bonds may be left out. HSE06 often makes so wide a gap too narrow, by a few tenths of an eV or, in the widest, by over 2 eV, so levels may lie further from one edge or both than is given, and one just inside the true gap may be missed. The edges' error also passes into the formation energies of charged states, and of those with a shallow or localised carrier."]}, "run_times": {"this_property": ["Our DFT code, r²SCAN single point (12 atoms, 60 k-points): 4 s on 4 vCPUs (AMD EPYC).", "Our DFT code, HSE06 single point with band energies (12 atoms, 48 k-points, bands at 1 k-point): 19 s on 16 vCPUs (AMD EPYC).", "Our DFT code, r²SCAN single point with band energies (12 atoms, 180 k-points, bands at 4 k-points): 6 s on 4 vCPUs (AMD EPYC).", "Our DFT code, r²SCAN DFPT Γ-point phonons, permittivity and Born charges with their ground state (12 atoms, 60 k-points, further k-points of its own for the field's response): 15 s on 16 vCPUs (AMD EPYC).", "pydefect, finite-size charge corrections, 15 runs: 2 to 5 s each on 4 vCPUs (AMD EPYC), summing to 42 s.", "Its runs, timed or not, include those on the perfect crystal, and any on an element, but not those behind its hull of competing phases."]}}